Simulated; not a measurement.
{"formula": "SrEuGeSe4", "space_group": "Ama2", "property": "Mössbauer parameters", "of": {"nucleus": "151Eu"}, "method": {"name": "r²SCAN+rVV10", "program": "dft", "known_error": "In our tests its isomer shifts missed 26 measured ones by 1.3 mm/s on average, of a range of 14."}, "notes": ["The parameters are for atoms at rest. Velocities are for the γ ray of 21.54 keV. The coupling is eQVzz, for the ground level's tabulated quadrupole moment Q of +903 mb (Stone, IAEA, INDC(NDS)-0833, 2021).", "The isomer shift is against EuF₃, from the density at the nucleus by a straight line that is fitted to the measured shifts of 26 sites. It spreads the shifts of Eu(II) about half as widely again as they are measured. For Eu(III) it has held only in oxides and a fluoride. Beside Cl and Br, r²SCAN left that ion partly divalent, and its shift 4 mm/s too low. We haven't compared this nucleus's calculated couplings with measured ones.", "Spin–orbit coupling is left out, which can move the gradients at and beside Eu. In our tests it moved some heavy elements' by next to nothing, and Bi's in Bi₂Se₃ by over half.", "The gradients are those of the magnetic state, whose order, uneven filling of the orbitals or slight distortion can give a site a gradient or an asymmetry that the structure's symmetry forbids.", "The remaining notes are on the crystal's structure and ground state.", "r²SCAN can make the volume of a compound of divalent Eu 5% too small.", "r²SCAN puts europium's filled 4f states too high, so the real gap may be much wider than r²SCAN's.", "r²SCAN+rVV10 can choose the wrong magnetic order, or give one to a crystal that really has none."], "caution": "The crystal's structure or ground state is in some doubt; see the notes after the results.", "structure": {"cell": {"a": 10.241, "b": 10.491, "c": 7.345}, "sites": [["Sr", "4a", 0, 0, 0], ["Eu", "4b", 0.25, 0.1967, 0.4468], ["Ge", "4b", 0.25, 0.2758, 0.9661], ["Se", "4b", 0.25, 0.0772, 0.8086], ["Se", "4b", 0.25, 0.4359, 0.7387], ["Se", "8c", 0.0595, 0.2823, 0.1486]], "relaxed_in": "r²SCAN+rVV10", "starting_structure": "a calculated one, made by putting other elements into a structure from the Materials Project or the Crystallography Open Database and relaxing it with the learned potential PET-OMat"}, "values": {"sites": {"Eu": {"isomer_shift_mm_per_s": -12.7, "quadrupole_coupling_mm_per_s": -17.56, "Vzz_1e21_V_per_m2": -14.0, "asymmetry": 0.16, "Vzz_axis": "towards a neighbouring Se"}}}, "ground_state": {"method": "r²SCAN+rVV10", "program": "dft", "energy_above_hull_meV_per_atom": 19, "magnetic_order": "antiferromagnetic", "kind_of_order_is_decided_in_this_method": false}, "notes_on_the_results": {"notes": ["No hyperfine field is given, since in our tests at Eu and Gd its contact part was 3 to 8 times the whole measured field.", "The remaining notes are on the crystal's structure and ground state.", "The magnetic order is undecided, since the lowest states are too close to rank with confidence."]}, "run_times": {"this_property": ["r²SCAN+rVV10 single point with electric field gradients (28 atoms, 48 k-points, spin-polarised): 2.3 min on 16 vCPUs (Intel Xeon)."]}}